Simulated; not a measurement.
{"formula": "Mg3MoN4", "space_group": "C2/m", "property": "orbital make-up of the electronic states", "method": {"name": "r²SCAN, with Löwdin's projections of the states", "program": "our DFT code", "known_error": "In our tests on 61 crystals, our DFT code and VASP agreed within 0.05 eV on a centre and 1 point on a share nine times in ten, but another choice of orbitals often changes a share by 10 to 60% of itself, and typically moves a centre by 0.1 eV, or by 0.3 for an early metal's d and 0.7 for a metal's p."}, "notes": ["Our DFT code projects the states on free atoms' orbitals, made orthogonal by Löwdin's method, and our own script averages over energy, so counts and shares are approximate.", "A shell's centre is the mean energy of the middle 80% of its filled states, over all its element's atoms, and its marks are the means around their 10% and 90% points. Its count includes its share of the bonds, so a formally empty shell has one too.", "What a shell has below the lowest energy that is counted, as in the 2s bands of N, O and F, is left out, so its count can be short.", "Energies are from the valence-band top, and states are counted down to −12 eV. A shell may have gaps between its marks, so its centre is a mean and needn't be a level. Weight in a distant band can pull a mark far out, and the centre too.", "The shares of the highest filled and the lowest empty state are means over any states that are degenerate with them. Those within 0.3 eV can differ, since a flatter band nearby can outweigh that state.", "The rest of the states lies in shells that aren't named, such as most elements' outer s, or in no orbital, as between the atoms. Most metals' empty p shells aren't projected on, so their neighbours' counts and shares take in part of that weight.", "The remaining notes are on the crystal's structure and ground state.", "The gap in r²SCAN is typically 20 to 30% too narrow, by our tests."], "caution": "The crystal's structure or ground state is in some doubt; see the notes after the results.", "values": {"filled_shells": {"Mo 4d": {"electrons_per_atom": 3.8, "centre_eV": -4.16, "lower_mark_eV": -5.1, "upper_mark_eV": -2.5}, "N 2p": {"electrons_per_atom": 4.5, "centre_eV": -2.58, "lower_mark_eV": -4.8, "upper_mark_eV": -0.8}}, "shares_within_0.3_eV_of_the_valence_band_top_percent": {"N 2p": 95, "Mo 4d": 1, "the rest": 4}, "shares_within_0.3_eV_of_the_conduction_band_bottom_percent": {"Mo 4d": 59, "N 2p": 25, "the rest": 16}, "shares_of_the_highest_filled_state_percent": {"N 2p": 97, "the rest": 3}, "shares_of_the_lowest_empty_state_percent": {"Mo 4d": 58, "N 2p": 25, "the rest": 17}}, "structure": {"cell": {"a": 9.08, "b": 7.12, "c": 6.028, "beta": 90.48}, "sites": [["Mg", "4i", 0.1138, 0, 0.3238], ["Mg", "8j", 0.1175, 0.2678, 0.8317], ["Mo", "4i", 0.3316, 0, 0.6696], ["N", "4i", 0.1247, 0, 0.682], ["N", "4i", 0.3568, 0, 0.3663], ["N", "8j", 0.1234, 0.2755, 0.18]], "relaxed_in": "r²SCAN", "starting_structure": "a calculated one from the Materials Project"}, "ground_state": {"method": "r²SCAN", "program": "our DFT code", "energy_above_hull_meV_per_atom": 30, "magnetic_order": "none"}, "notes_on_the_results": {"notes": ["The remaining notes are on the crystal's structure and ground state.", "The crystal lies 30 meV per atom above another structure of this formula, one from the Materials Project in space group Pmn2_1."]}, "run_times": {"this_property": ["Our DFT code, r²SCAN single point with density of states (16 atoms, 100 k-points, 900-point k-mesh for the density of states): 24 s on 16 vCPUs (AMD EPYC)."]}}